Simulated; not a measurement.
{"formula": "Au2GaBi2", "space_group": "C2/m", "property": "plasma frequency and Fermi velocity", "method": {"name": "r²SCAN", "program": "The DFT code and BoltzTraP2 26.3.1", "known_error": "In our tests on 28 metals, its plasma frequencies missed the measured ones by 13% in the median and were mostly too high, most of all in the magnets Fe and FeSn, at 1.7 and 2.6 times the measured."}, "notes": ["BoltzTraP2 interpolated the bands from 5096 irreducible k-points. The sums over the Fermi surface are at 300 K, without spin–orbit coupling. The plasma frequency is Drude's, unscreened. All electrons are taken to have one mean free path λ, which isn't calculated. Correlations that make electrons heavier are left out."], "caution": "The crystal's structure or ground state is in some doubt; see the notes after the results.", "structure": {"cell": {"a": 13.341, "b": 3.998, "c": 10.791, "beta": 124.57}, "sites": [["Au", "4i", 0.0301, 0, 0.1528], ["Au", "4i", 0.1073, 0, 0.502], ["Ga", "4i", 0.2444, 0, 0.3973], ["Bi", "4i", 0.3355, 0, 0.904], ["Bi", "4i", 0.43, 0, 0.2641]], "relaxed_in": "r²SCAN", "starting_structure": "a calculated one from the Alexandria database"}, "values": {"plasma_frequency_eV": 5.08, "rms_fermi_velocity_1e5_m_per_s": 7.53, "resistivity_times_mean_free_path_1e-16_ohm_m2": 15.6, "lowest_plasma_frequency_eV": 4.21, "highest_plasma_frequency_eV": 6.33, "resistivity_times_mean_free_path_along_best_axis_1e-16_ohm_m2": 10.7, "resistivity_times_mean_free_path_along_worst_axis_1e-16_ohm_m2": 20.4}, "ground_state": {"method": "r²SCAN", "program": "dft", "energy_above_hull_meV_per_atom": 86, "magnetic_order": "none"}, "notes_on_the_results": {"notes": ["The plasma frequency is 6.33 eV along b, 4.41 at 12° from a and 4.21 at 12° from the normal to the ab plane, with a root mean square of 5.08. On their own k-mesh, these sums have 0.41 states per eV and atom at the Fermi level.", "The resistivity times λ is 10.7 × 10⁻¹⁶ Ω m² along b, 19.9 at 9° from [10−1] and 20.4 at 6° from [101], with a harmonic mean of 15.6.", "The remaining notes are on the crystal's structure and ground state.", "The crystal's relaxation moved far from the starting structure."]}, "run_times": {"this_property": ["r²SCAN single point with band energies, 14 runs (10 atoms, 180 k-points): from 18 s (bands at 111 k-points) to 50 s (bands at 1,019 k-points) on 16 vCPUs, summing to 7.0 min.", "BoltzTraP2, band interpolation and Boltzmann transport, 4 runs (10 atoms, 7 bands): from 6 s (111 irreducible k-points) to 18 s (1,796 irreducible k-points) on 4 vCPUs (Intel Xeon), summing to 39 s.", "BoltzTraP2, band interpolation and Boltzmann transport (10 atoms, 7 bands, 5,096 irreducible k-points): 72 s on 32 vCPUs (AMD EPYC).", "Together these used 2.5 vCPU-hours."]}}